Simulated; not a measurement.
{"formula": "Mg5Zn", "space_group": "Amm2", "property": "orbital make-up of the electronic states", "method": {"name": "r²SCAN, with Löwdin's projections of the states", "program": "our DFT code", "known_error": "In our tests on 61 crystals, our DFT code and VASP agreed within 0.05 eV on a centre and 1 point on a share nine times in ten, but another choice of orbitals often changes a share by 10 to 60% of itself, and typically moves a centre by 0.1 eV, or by 0.3 for an early metal's d and 0.7 for a metal's p."}, "notes": ["Our DFT code projects the states on free atoms' orbitals, made orthogonal by Löwdin's method, and our own script averages over energy, so counts and shares are approximate.", "A shell's centre is the mean energy of the middle 80% of its filled states, over all its element's atoms, and its marks are the means around their 10% and 90% points. Its count includes its share of the bonds, so a formally empty shell has one too.", "In our tests against measurement (in arXiv:1505.05245 and arXiv:2007.11150), r²SCAN put the d states of Zn and Cd 1.6 to 3.2 eV too high.", "Energies are from the Fermi level, and states are counted down to −17 eV. A shell may have gaps between its marks, so its centre is a mean and needn't be a level. Weight in a distant band can pull a mark far out, and the centre too.", "Densities of states are of both spins, and are converged to about 5%, except beside narrow peaks and in dips. Those at the Fermi level are averaged over about 0.1 eV, so beside a steep edge they take in its tail."], "caution": "Some of these results are doubtful; see the notes after them.", "values": {"filled_shells": {"Zn 3d": {"electrons_per_atom": 10.0, "centre_eV": -7.47, "lower_mark_eV": -7.6, "upper_mark_eV": -7.4}}, "states_at_the_fermi_level_per_eV_per_atom": 0.33, "mean_states_per_eV_per_atom_in_ranges_from_the_fermi_level": {"−1.5 to 0 eV": 0.35, "−0.3 to 0 eV": 0.31, "0 to 0.3 eV": 0.33, "0 to 1.5 eV": 0.4}, "shares_at_the_fermi_level_percent": {"the rest": 100}, "states_at_the_fermi_level_per_eV_per_atom_of_its_element": {"Zn 3d": 0.005}}, "structure": {"cell": {"a": 4.974, "b": 3.15, "c": 15.918}, "sites": [["Mg", "2a", 0, 0, 0], ["Mg", "2a", 0, 0, 0.3278], ["Mg", "2a", 0, 0, 0.66], ["Mg", "2b", 0.5, 0, 0.2087], ["Mg", "2b", 0.5, 0, 0.8901], ["Zn", "2b", 0.5, 0, 0.5507]], "relaxed_in": "r²SCAN", "starting_structure": "a calculated one from the Materials Project"}, "ground_state": {"method": "r²SCAN", "program": "our DFT code", "energy_above_hull_meV_per_atom": 46, "magnetic_order": "none"}, "notes_on_the_results": {"notes": ["Within 1.5 eV of the Fermi level the density of states, per eV and atom and averaged over about 0.1 eV, is highest (0.46) at +0.95 eV. Within 1.5 eV of the Fermi level it is lowest (0.30) at −0.05 eV.", "The rest of the states lies in shells that aren't named, such as most elements' outer s, or in no orbital, as between the atoms. At the Fermi level it is so large that the named shells are a poor description. Most metals' empty p shells aren't projected on, so their neighbours' counts and shares take in part of that weight."]}, "run_times": {"this_property": ["Our DFT code, r²SCAN single point with density of states (6 atoms, 1,008 k-points, 5,733-point k-mesh for the density of states): 61 s on 16 vCPUs (Intel Xeon)."]}}